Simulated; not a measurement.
{"formula": "FrEuF3", "space_group": "Pm-3m", "property": "optical response and colour of a metal", "method": {"name": "r²SCAN", "program": "dft", "known_error": "In our tests on 21 metals, its reflectance near 633 nm missed the measured one by 4 percentage points in the median, but by 19 to 28 in copper, TiN and AuAl₂, and in an earlier test by 38 in VN."}, "notes": ["The spectrum is that of independent particles, without local fields or spin–orbit coupling. The free electrons' damping isn't calculated, but taken as 0.1 eV. The transitions between bands are smeared by 0.1 eV, and their lifetimes, which would smooth peaks and dips, are left out.", "A reflectance is a flat surface's at normal incidence, and the colour is that of its mirror reflection in daylight. They and ε are means over polarisations. The film is free-standing and has that mean ε, and the sunlight is AM1.5G. The sphere is far smaller than the wavelength, and a value for a range is a mean over photon energy.", "These are the figures of the magnetic order that is given, and can change much with that order. The plasma energy and colour can be far off if the moments are false. r²SCAN misplaces the f levels of Eu, so the transitions from or to them are unreliable.", "The remaining notes are on the crystal's structure and ground state.", "Nearly all the compounds of Fr from which the hull is built are copies of like elements' compounds, so a missing competing phase is likelier than usual.", "r²SCAN can make the volume of a compound of divalent Eu 5% too small.", "r²SCAN can choose the wrong magnetic order in a metal."], "caution": "Some of these results are doubtful; see the notes after them.", "structure": {"cell": {"a": 4.802}, "sites": [["Fr", "1a", 0, 0, 0], ["Eu", "1b", 0.5, 0.5, 0.5], ["F", "3c", 0, 0.5, 0.5]], "relaxed_in": "r²SCAN", "starting_structure": "a guess, made by putting other elements into another crystal's structure, with its cell estimated from like compounds, by learned potentials and a fit to DFT's volumes"}, "values": {"unscreened_plasma_energy_of_free_electrons_eV": null, "lowest_plasmon_eV": null, "interband_onset_eV": 2.07, "reflectance_percent": {"450 nm": 4, "550 nm": 10, "633 nm": 9, "650 nm": 9}, "permittivity_at_633_nm": {"ε1": 3.4, "ε2": 0.64}, "interband_ε2": {"0.5 eV": 0.07, "0.75 eV": 0.06, "1 eV": 0.07, "1.25 eV": 0.08, "1.5 eV": 0.1, "2 eV": 0.76, "3 eV": 0.29, "5 eV": 0.1}, "colour_CIELAB": {"L*": 37, "a*": -5, "b*": 22, "C*": 22}, "sunlight_absorbed_by_an_opaque_piece_percent": 93, "daylight_through_a_10_nm_film_percent": 86, "absorption_of_a_small_sphere_in_water_um2_per_um3": {"400 to 700 nm": 6.3, "700 to 1350 nm": 0.5}, "mean_interband_ε2_from_800_to_2500_nm": 0.07}, "ground_state": {"method": "r²SCAN", "program": "dft", "energy_above_hull_meV_per_atom": 3, "magnetic_order": "ferromagnetic", "kind_of_order_is_decided_in_this_method": false}, "notes_on_the_results": {"notes": ["In this method it is a semimetal, whose few free carriers depend on how the Fermi level is smeared. Their plasma energy comes out about 0.8 eV, which is too rough to count as a value, and the plasmon gets none either.", "Up to 8 eV, the mean ε₂ of the transitions between bands has local peaks of 1.7 at 2.3 eV and 0.26 at 5.7 eV. It first reaches 1 at 2.07 eV.", "Between 0.5 and 5 eV, a small sphere of it in water absorbs with its most prominent peak at 2.36 eV, where its cross-section for each volume is 11 μm² per μm³ and ε is 2.3 + 1.6i. The sphere's plasmon needs ε₁ near −3.5 and a small ε₂.", "The remaining notes are on the crystal's structure and ground state.", "The magnetic order is undecided, since the lowest states are too close to rank with confidence.", "r²SCAN puts europium's filled 4f states too high, which often closes a gap, and then makes its magnetic order unreliable. In that functional the crystal's electrons nearly fill whole bands, so the real one may well be a semiconductor.", "Spin–orbit coupling takes the ground state's density of states at the Fermi level from 0.23 to 0.00 per eV per atom."]}, "run_times": {"this_property": ["r²SCAN single point with independent-particle optics (5 atoms, 864 k-points, 44 empty bands, k·p interpolation between the k-points, spin-polarised): 13 min on 4 vCPUs (Intel Xeon)."]}}